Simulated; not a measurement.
{"formula": "La3Sb2P", "space_group": "Fddd", "property": "electric field gradients and quadrupole couplings", "method": {"name": "r²SCAN+rVV10", "program": "dft", "known_error": "In our tests on 74 crystals, 83 quadrupole couplings of various elements lay typically 10% from the measured ones, and within 25% four times in five, though small ones can be far off."}, "notes": ["The gradients are for atoms at rest. Vzz is the tensor's principal value of largest size. A coupling is the size of eQVzz/h, for the isotope's tabulated quadrupole moment Q (Stone, IAEA, INDC(NDS)-0833, 2021). A site's number counts its element's sites in the structure's order.", "Spin–orbit coupling is left out, which can move the gradients at and beside Sb. In our tests it moved some heavy elements' by next to nothing, and Bi's in Bi₂Se₃ by over half."], "caution": "Some of these results are doubtful; see the notes after them.", "values": {"sites": {"La1": {"Vzz_1e21_V_per_m2": 0.86, "asymmetry": 0.97, "isotope": "139La", "quadrupole_coupling_size_MHz": 4.28, "highest_NQR_line_MHz": 0.824}, "La2": {"Vzz_1e21_V_per_m2": 0.91, "asymmetry": 0.39, "isotope": "139La", "quadrupole_coupling_size_MHz": 4.51, "highest_NQR_line_MHz": 0.952}, "Sb1": {"Vzz_1e21_V_per_m2": -1.56, "asymmetry": 0.02, "Vzz_axis": "along b (towards a neighbouring La)", "isotope": "121Sb", "quadrupole_coupling_size_MHz": 20.5, "highest_NQR_line_MHz": 6.16}, "Sb2": {"Vzz_1e21_V_per_m2": 1.32, "asymmetry": 0.35, "Vzz_axis": "towards a neighbouring La", "isotope": "121Sb", "quadrupole_coupling_size_MHz": 17.4, "highest_NQR_line_MHz": 5.09}, "P": {"Vzz_1e21_V_per_m2": 0.27, "asymmetry": 0.81}}}, "structure": {"origin_choice": 2, "cell": {"a": 9.021, "b": 12.749, "c": 26.958}, "sites": [["La", "16e", 0.3581, 0.125, 0.125], ["La", "32h", 0.1177, 0.3679, 0.2116], ["Sb", "16g", 0.125, 0.125, 0.3765], ["Sb", "16g", 0.125, 0.125, 0.5437], ["P", "16g", 0.125, 0.125, 0.0415]], "relaxed_in": "r²SCAN+rVV10", "starting_structure": "a calculated one from the Alexandria database"}, "ground_state": {"method": "r²SCAN+rVV10", "program": "dft", "energy_above_hull_meV_per_atom": 32, "magnetic_order": "none"}, "notes_on_the_results": {"notes": ["By Löwdin's projections, Sb1's p orbital along the axis of Vzz holds 1.30 electrons, and the two across it 1.30 each on average; Sb2's p orbital along the axis of Vzz holds 1.30 electrons, and the two across it 1.30 each on average. These counts move charge from anions to cations, so they compare only between sites with like neighbours, and to about 0.03 electron. In our tests an imbalance of under 0.2 electron followed the gradient poorly.", "At La1, La2 and P, a coarser mesh of k-points may change the gradient by up to a quarter, or by 0.04 × 10²¹ V/m² where it is small.", "Where the asymmetry is near 1, Vzz's sign and axis say little."]}, "run_times": {"this_property": ["r²SCAN+rVV10 single point with electric field gradients, 2 runs (24 atoms): 42 s (135 k-points) and 65 s (256 k-points) on 16 vCPUs (Intel Xeon).", "r²SCAN+rVV10 single point (24 atoms, 135 k-points): 1.9 min on 16 vCPUs (Intel Xeon).", "Together these used 59 vCPU-minutes."]}}